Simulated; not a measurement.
{"formula": "Na2Sc3Cl8", "space_group": "Cm", "property": "orbital make-up of the electronic states", "method": {"name": "r²SCAN, with Löwdin's projections of the states", "program": "our DFT code", "known_error": "In our tests on 61 crystals, our DFT code and VASP agreed within 0.05 eV on a centre and 1 point on a share nine times in ten, but another choice of orbitals often changes a share by 10 to 60% of itself, and typically moves a centre by 0.1 eV, or by 0.3 for an early metal's d and 0.7 for a metal's p."}, "notes": ["Our DFT code projects the states on free atoms' orbitals, made orthogonal by Löwdin's method, and our own script averages over energy, so counts and shares are approximate.", "A shell's centre is the mean energy of the middle 80% of its filled states, over all its element's atoms, and its marks are the means around their 10% and 90% points. Its count includes its share of the bonds, so a formally empty shell has one too.", "Energies are from the valence-band top, and states are counted down to −17 eV. A shell may have gaps between its marks, so its centre is a mean and needn't be a level. Weight in a distant band can pull a mark far out, and the centre too.", "The shares of the highest filled and the lowest empty state are means over any states that are degenerate with them. Those within 0.3 eV can differ, since a flatter band nearby can outweigh that state.", "The rest of the states lies in shells that aren't named, such as most elements' outer s, or in no orbital, as between the atoms. Most metals' empty p shells aren't projected on, so their neighbours' counts and shares take in part of that weight.", "The d shell of Sc is wide enough to take in part of the neighbours' states, so its weight in the filled states can be too high.", "The remaining notes are on the crystal's structure and ground state.", "r²SCAN can choose the wrong magnetic order, or give one to a crystal that really has none."], "caution": "The crystal's structure or ground state is in some doubt; see the notes after the results.", "values": {"filled_shells": {"Sc 3d": {"electrons_per_atom": 1.6, "centre_eV": -2.85, "lower_mark_eV": -6.5, "upper_mark_eV": -0.1}, "Cl 3p": {"electrons_per_atom": 5.5, "centre_eV": -5.64, "lower_mark_eV": -6.7, "upper_mark_eV": -4.5}}, "shares_within_0.3_eV_of_the_valence_band_top_percent": {"Sc 3d": 89, "Cl 3p": 6, "the rest": 5}, "shares_within_0.3_eV_of_the_conduction_band_bottom_percent": {"Sc 3d": 86, "Cl 3p": 7, "the rest": 7}, "shares_of_the_highest_filled_state_percent": {"Sc 3d": 91, "Cl 3p": 5, "the rest": 4}, "shares_of_the_lowest_empty_state_percent": {"Sc 3d": 85, "Cl 3p": 7, "the rest": 9}}, "structure": {"cell": {"a": 13.959, "b": 7.29, "c": 6.325, "beta": 102.54}, "sites": [["Na", "2a", 0, 0, 0], ["Na", "2a", 0.4613, 0, 0.2814], ["Sc", "2a", 0.7232, 0, 0.0658], ["Sc", "4b", 0.2228, 0.2727, 0.6349], ["Cl", "2a", 0.1167, 0, 0.7161], ["Cl", "2a", 0.3219, 0, 0.5188], ["Cl", "2a", 0.5895, 0, 0.713], ["Cl", "2a", 0.8329, 0, 0.4804], ["Cl", "4b", 0.1172, 0.2657, 0.2333], ["Cl", "4b", 0.3457, 0.2566, 0.0003]], "relaxed_in": "r²SCAN", "starting_structure": "a calculated one from the Alexandria database"}, "ground_state": {"method": "r²SCAN", "program": "our DFT code", "energy_above_hull_meV_per_atom": 30, "magnetic_order": "antiferromagnetic"}, "notes_on_the_results": {"notes": ["The remaining notes are on the crystal's structure and ground state.", "The crystal's relaxation began in space group C2/m with 13 atoms in the primitive cell, and didn't keep that symmetry.", "Against the structure on which the magnetic orders were first compared, the lowest one's relaxation strains the crystal by up to 1.8% and shifts atoms by up to 0.32 Å.", "Without a U, the gap in r²SCAN of a compound with moments on an open d shell can be several times too narrow."]}, "run_times": {"this_property": ["Our DFT code, r²SCAN single point with density of states (26 atoms, 75 k-points, 405-point k-mesh for the density of states, spin-polarised): 6.1 min on 16 vCPUs (Intel Xeon)."]}}